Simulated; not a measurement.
{"guest": "Nb", "face": "C49-TiSi₂(021)", "about": "Nb in place of Si, from the face inwards. That bears on whether it gathers at the face of a growing film of TiSi2, or is buried in it. The face was cut from the crystal with a = 3.54, b = 13.59, c = 3.57 Å, with Si outermost. By rev-vdW-DF2's static energies this ending would take up more Si even at the film's Si-poor limit, so the real face would probably be partly covered.", "method": "Plane-wave PAW DFT in VASP 6.6.1, with its usual datasets at 450 eV. rev-vdW-DF2 made the structures, from the proposals of the learned potential PET-MAD. RPBE, BEEF-vdW and r²SCAN+rVV10 are single points on those, with all lengths scaled to each one's own lattice. The face is an ideal one, in a small cell with no other defect, and energies are electronic unless they say otherwise. The slab is Ti24Si48, 11.8 Å thick with its lowest 24 atoms held, in a cell of 0.81 nm² by 25.3 Å. Its k-mesh is 2×2 shifted for structures and 4×4 shifted for energies, which are extrapolated from a Gaussian smearing of 0.2 eV, and have a dipole correction. The slab's runs have no spin, and each state was tested for a magnet from one start in rev-vdW-DF2. Against rev-vdW-DF2's, lengths are +0.8% in RPBE, -0.1% in BEEF-vdW, -0.4% in r²SCAN+rVV10. The guest is counted from solid Nb, and the atom that it replaces from solid Si, which needn't be in equilibrium with this compound.", "search": "One Si atom was replaced in each of 4 of its planes, which belong to 2 unlike sublattices. Energies are compared within each. At each site, PET-MAD relaxed 32 starts up to 1.5 Å off the site, and DFT the lowest one or two that stayed within 2.4 Å of it and left the other atoms on theirs. Any structure in which whole planes of the film had slid was set aside, even if lower, since these values are for the unfaulted film. The guest may be lower between the atoms, on top of the face, or where a neighbour has filled the site, none of which is sought here, and nor is any barrier.", "known_errors": ["Our check against measurements, mostly quoted ones, had only lone atoms in pure metals, with no halogen and only two on a lattice site. It added the interstitials' zero-point energies. For the deepest H's energy against the enthalpy of solution in the bulk, in 14 cases (H), rev-vdW-DF2 was off by a mean 0.11 eV (24% of their mean size), and by 21% in the changes between them, which met our mark. The first figure is 42% in RPBE, 52% in BEEF-vdW and 23% in r²SCAN+rVV10. For the face's state against the deepest, beside the enthalpy of segregation, in 15 cases (C, S, Si and H), rev-vdW-DF2 was off by a mean 0.29 eV (23% of their mean size), and by 56% in the changes between them, which missed our mark. The first figure is 25% in RPBE, 25% in BEEF-vdW and 30% in r²SCAN+rVV10. Those on a lattice site were off by 0.70 eV (50%) and 0.75 eV (79%), against measurements that we had marked beforehand as weak.", "In random samples, the differences between a case's states and tops moved by a mean 0.01 eV (1% of their mean size) and at most 0.10 eV, in 174 cases, with two more k-points each way in rev-vdW-DF2. Lone atoms' formation energies then moved by a mean 0.01 eV (1% of their mean size) and at most 0.14 eV, in 171 cases. The Bader charges' grid wasn't tested.", "Our DFT code, a second code with its own datasets, differed on the energies between states and tops by a mean 0.02 eV (1% of their mean size) and at most 0.14 eV, in 122 cases, and in r²SCAN+rVV10 by a mean 0.02 eV (1% of their mean size) and at most 0.15 eV, in 122 cases. It didn't repeat the formation energies.", "On lattice sites, a larger slab moved those differences in rev-vdW-DF2 by a mean 0.11 eV (13% of their mean size) and at most 0.53 eV, in 18 cases, and the formation energies by a mean 0.09 eV (5% of their mean size) and at most 0.59 eV, in 20 cases.", "Between the atoms, a larger slab moved those differences in rev-vdW-DF2 by a mean 0.08 eV (4% of their mean size) and at most 0.37 eV, in 9 cases, and the formation energies by a mean 0.05 eV (4% of their mean size) and at most 0.20 eV, in 9 cases.", "With three times the starts, on the same potential, 1 of 119 states and 1 of 15 tops were new or over 0.05 eV lower."], "sites": [{"site_under_the_outermost_atoms_Å": 0.0, "sublattice": "A", "the_guest_lies": "in the site", "formation_energy_eV": {"rev-vdW-DF2": 1.48, "RPBE": 1.35, "BEEF-vdW": 1.35, "r²SCAN+rVV10": 1.42, "range": "0.13 eV, 9% of their mean size", "signs": "agree"}, "energy_over_that_at_5.4_Å_eV": {"rev-vdW-DF2": 0.21, "RPBE": 0.17, "BEEF-vdW": 0.1, "r²SCAN+rVV10": 0.21, "range": "0.11 eV, 64% of their mean size", "signs": "agree"}, "in_rev-vdW-DF2": {"move_off_the_site_Å": 0.52, "height_over_the_clean_face's_outermost_atoms_Å": 0.25, "nearest_neighbours_Å": {"Si": [2.55, 2.83], "Ti": [2.68, 2.68, 3.01, 3.02]}, "bader_charge_e": 0.2, "largest_move_of_a_film_atom_Å": 0.23, "it_and_its_neighbours_Å": "Nb 0.00 0.00 0.25; Si -0.53 0.37 -2.21; Ti 1.95 0.79 -1.41; Ti -0.06 -2.11 -1.41; Si 2.30 -1.59 -0.18; Ti -0.75 2.61 -1.05; Ti -2.71 -0.23 -1.05"}}, {"site_under_the_outermost_atoms_Å": 0.3, "sublattice": "B", "the_guest_lies": "in the site", "formation_energy_eV": {"rev-vdW-DF2": 1.53, "RPBE": 1.38, "BEEF-vdW": 1.39, "r²SCAN+rVV10": 1.44, "range": "0.15 eV, 10% of their mean size", "signs": "agree"}, "energy_over_that_at_5.1_Å_eV": {"rev-vdW-DF2": -0.61, "RPBE": -0.65, "BEEF-vdW": -0.72, "r²SCAN+rVV10": -0.78, "range": "0.17 eV, 25% of their mean size", "signs": "agree"}, "in_rev-vdW-DF2": {"move_off_the_site_Å": 0.56, "height_over_the_clean_face's_outermost_atoms_Å": -0.05, "nearest_neighbours_Å": {"Ti": [2.56, 3.0, 3.1], "Si": [2.57, 2.79, 2.85, 2.91]}, "bader_charge_e": 0.43, "largest_move_of_a_film_atom_Å": 0.31, "it_and_its_neighbours_Å": "Nb 0.00 0.00 -0.05; Ti -0.47 2.11 -1.42; Si 1.65 0.49 -1.96; Si -0.32 -2.24 -1.68; Si -2.53 1.30 0.09; Si 1.89 2.21 -0.19; Ti -2.54 -0.93 -1.34; Ti 2.17 -1.94 -1.10"}}, {"site_under_the_outermost_atoms_Å": 5.1, "sublattice": "B", "the_guest_lies": "in the site", "formation_energy_eV": {"rev-vdW-DF2": 2.14, "RPBE": 2.03, "BEEF-vdW": 2.11, "r²SCAN+rVV10": 2.22, "range": "0.19 eV, 9% of their mean size", "signs": "agree"}, "in_rev-vdW-DF2": {"move_off_the_site_Å": 0.17, "height_over_the_clean_face's_outermost_atoms_Å": -4.93, "nearest_neighbours_Å": {"Si": [2.59, 2.59, 2.64, 2.64, 2.83, 2.96, 3.15, 3.15], "Ti": [2.68, 2.68, 2.78, 2.88]}, "bader_charge_e": 0.47, "largest_move_of_a_film_atom_Å": 0.2, "it_and_its_neighbours_Å": "Nb 0.00 0.00 -4.93; Si 0.23 2.09 -3.42; Si -1.88 -0.95 -3.42; Si 1.66 1.05 -6.69; Si -0.40 -1.92 -6.69; Ti 2.49 0.64 -4.16; Ti 0.28 -2.55 -4.16; Ti -2.24 1.55 -4.38; Si 1.08 -0.75 -2.43; Ti -0.80 0.55 -7.65; Si 2.40 -1.66 -5.44; Si -2.85 -0.12 -6.27; Si -0.90 2.71 -6.27"}}, {"site_under_the_outermost_atoms_Å": 5.4, "sublattice": "A", "the_guest_lies": "in the site", "formation_energy_eV": {"rev-vdW-DF2": 1.27, "RPBE": 1.18, "BEEF-vdW": 1.24, "r²SCAN+rVV10": 1.21, "range": "0.09 eV, 7% of their mean size", "signs": "agree"}, "in_rev-vdW-DF2": {"move_off_the_site_Å": 0.64, "height_over_the_clean_face's_outermost_atoms_Å": -5.68, "nearest_neighbours_Å": {"Si": [2.65, 2.65, 2.7, 2.7, 2.73, 2.75], "Ti": [2.66, 2.66, 2.67, 2.67, 3.23, 3.23]}, "bader_charge_e": 0.34, "largest_move_of_a_film_atom_Å": 0.31, "it_and_its_neighbours_Å": "Nb 0.00 0.00 -5.68; Si 2.12 -1.46 -6.31; Si 0.80 -0.55 -3.21; Ti 1.79 1.00 -7.38; Ti -0.31 -2.03 -7.38; Ti 0.30 2.06 -4.00; Ti -1.82 -1.01 -4.00; Si -0.39 2.50 -6.63; Si -2.48 -0.52 -6.63; Si -2.17 1.50 -4.98; Si -0.75 0.52 -8.28; Ti 0.97 -2.82 -4.43; Ti 2.98 0.09 -4.43"}}], "doubts": ["Some of these results are doubtful; see the notes after them."], "notes_on_the_results": {"doubts": ["The state at 0.0 Å isn't the lowest that was found. A structure with the guest over 2.4 Å from the site lies 0.26 eV lower, in rev-vdW-DF2 on the structures' mesh, and such structures weren't sought for themselves."]}, "run_times": ["rev-vdW-DF2 single points on a crystal at several volumes in VASP, 3 runs (1 to 6 atoms): 382 to 1,139 s each on 16 vCPUs (AMD EPYC).", "RPBE single points on a crystal at several volumes in VASP, 3 runs (1 to 6 atoms): 23 to 303 s each on 16 vCPUs (AMD EPYC, Intel Xeon).", "BEEF-vdW single points on a crystal at several volumes in VASP, 3 runs (1 to 6 atoms): 380 to 1,017 s each on 16 vCPUs (AMD EPYC).", "r²SCAN+rVV10 single points on a crystal at several volumes in VASP, 3 runs (1 to 6 atoms): 96 to 1,072 s each on 16 vCPUs (AMD EPYC).", "a search with the learned potential PET-MAD, 5 runs (72 atoms): 45 to 104 s each on 16 vCPUs (AMD EPYC).", "rev-vdW-DF2 relaxation of a slab in VASP, with the learned potential PET-MAD choosing the steps, 9 runs (72 atoms): 470 to 983 s each on 16 vCPUs (AMD EPYC, Intel Xeon).", "rev-vdW-DF2 single point on a slab in VASP, with Bader's charges by critic2, 6 runs (72 atoms): 879 to 1,905 s each on 16 vCPUs (AMD EPYC, Intel Xeon).", "RPBE, BEEF-vdW and r²SCAN+rVV10 single points on a slab in VASP, 5 runs (72 atoms): 3,890 to 5,676 s each on 16 vCPUs (AMD EPYC, Intel Xeon).", "rev-vdW-DF2 test for spin in VASP, 5 runs (72 atoms): 800 to 1,227 s each on 16 vCPUs (AMD EPYC, Intel Xeon)."]}